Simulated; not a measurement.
{"material": "amorphous Fe₆₃Zr₂₀P₁₇", "nominal_atomic_percent": {"Fe": 63.0, "P": 17.0, "Zr": 20.0}, "how_its_cells_were_made": "The learned potential PET-OMat-S 1.0 cooled 4 melts of about 100 atoms (starting temperature 1700 to 2100 K) at 19 to 24 K/ps, with its pressure corrected to DFT's, to 45% of their starting temperature, and then to 300 K in a few ps. VASP, in r²SCAN at one k-point, with collinear spin from a ferromagnetic start, then relaxed each glass's atoms and volume at 0 K. So fast a quench leaves more disorder than a real glass has, and the composition may really crystallise or unmix.", "cell": "Number 3 of 4. One cell's values scatter about the glass's.", "atoms_in_the_cell": {"Fe": 62, "P": 16, "Zr": 20}, "structure": {"method": "A learned potential's quench, relaxed in r²SCAN by VASP.", "cubic_cell_side_angstrom": 11.158, "positions_angstrom": {"Fe": [[2.12, 0.79, 7.43], [10.02, 5.75, 2.32], [4.02, 6.15, 5.56], [4.48, 8.5, 6.19], [3.22, 3.87, 5.41], [8.33, 1.66, 11.15], [5.99, 5.06, 1.89], [1.73, 0.51, 1.88], [10.95, 8.18, 0.55], [0.15, 7.43, 9.16], [10.76, 1.97, 8.23], [10.55, 6.2, 6.56], [6.69, 0.01, 0.84], [4.15, 0.26, 3.89], [7.81, 10.77, 9.82], [3.45, 5.07, 7.85], [2.75, 2.3, 3.36], [9.05, 10.37, 0.68], [6.18, 1.49, 10.02], [7.75, 9.81, 2.7], [2.94, 3.92, 9.94], [5.42, 4.15, 6.08], [5.04, 5.63, 10.28], [9.24, 7.92, 4.46], [8.95, 7.93, 1.86], [9.93, 8.42, 6.95], [9.47, 8.91, 9.77], [6.47, 0.26, 7.78], [9.75, 10.23, 5.49], [7.62, 6.51, 3.27], [0.33, 8.41, 5.0], [10.29, 3.55, 3.33], [5.93, 1.6, 5.55], [7.75, 5.94, 0.8], [2.24, 6.08, 10.15], [1.47, 6.47, 1.26], [6.15, 4.36, 8.52], [8.59, 1.27, 2.27], [4.47, 11.02, 6.46], [6.56, 2.71, 1.39], [1.86, 8.4, 10.57], [1.84, 3.03, 7.67], [0.56, 4.55, 8.95], [0.34, 10.43, 0.27], [8.28, 1.27, 6.36], [10.04, 0.5, 9.96], [10.59, 1.48, 1.02], [8.91, 4.47, 8.5], [7.49, 3.96, 10.52], [1.15, 2.47, 5.35], [3.85, 7.08, 0.71], [5.37, 6.52, 7.59], [4.99, 3.0, 3.61], [9.13, 10.76, 7.84], [7.19, 6.37, 9.47], [4.34, 9.48, 0.55], [8.96, 3.71, 1.32], [10.05, 3.1, 10.23], [6.29, 0.96, 3.09], [3.74, 11.09, 9.18], [10.15, 1.41, 4.54], [8.25, 2.02, 8.69]], "P": [[2.98, 9.75, 7.5], [5.35, 10.07, 2.48], [8.17, 0.48, 4.31], [1.33, 4.85, 6.52], [11.02, 0.69, 6.47], [2.74, 7.93, 4.66], [3.4, 1.66, 5.56], [7.42, 3.34, 6.82], [2.53, 10.62, 11.11], [0.57, 1.85, 3.13], [5.75, 5.3, 4.15], [9.17, 6.81, 8.36], [5.1, 3.36, 10.68], [9.52, 5.45, 4.53], [5.66, 10.27, 9.94], [11.15, 7.72, 2.79]], "Zr": [[0.59, 10.08, 8.51], [7.19, 8.71, 8.06], [7.69, 3.4, 4.03], [6.8, 8.35, 0.3], [10.05, 3.56, 6.26], [3.62, 4.45, 1.6], [2.27, 8.99, 2.24], [4.21, 1.25, 1.02], [10.53, 10.34, 2.9], [1.51, 1.67, 10.09], [1.17, 5.74, 4.06], [6.57, 9.82, 5.16], [4.43, 2.28, 8.03], [9.94, 5.83, 10.72], [7.59, 6.01, 6.21], [4.23, 8.13, 9.25], [5.01, 7.59, 3.2], [1.88, 7.37, 7.14], [0.79, 3.82, 1.13], [1.85, 10.61, 5.1]]}}, "density": {"method": "The volume that VASP's r²SCAN gave after the learned potential's quench.", "known_error": "Against 31 measured amorphous metals it was 3% high on average, and its root-mean-square error in a change was 9%.", "g_per_cm3": 6.91}}